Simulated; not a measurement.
{"formula": "K4CeY3Se8", "space_group": "R-3m", "property": "relaxed structure and formation energy", "method": {"name": "r²SCAN+rVV10", "program": "dft"}, "notes": ["A learned potential took the relaxation's first steps, and DFT finished it. No distortion of lower symmetry was looked for, except any that an order of spins or orbitals brings, so the crystal may be unstable against one.", "The hull is built from a list of measured and predicted phases of these elements, in the same method. Most of those were relaxed by a learned potential and then loosely by DFT, which in a few left the potential's cell as it was.", "In our tests the cohesive energies of 22 transition metals missed by 0.4 eV per atom on average, and a compound carries its elements' errors in proportion.", "A label such as K1 counts that element's sites, in the structure's order.", "The formation energy is relative to bcc K, fcc Ce, hcp Y (ferromagnetic in r²SCAN+rVV10, unlike the real metal; the moments lower that metal by about 40 meV per Y atom) and trigonal Se.", "Our list of phases has no other structure of this formula, so none was compared.", "r²SCAN leaves the 4f electron of trivalent Ce at the Fermi level, which can make an insulator a metal. A partly filled 4f shell has several states in r²SCAN, and a calculation can end in one that is up to 0.1 eV per atom above the lowest.", "r²SCAN+rVV10 can choose the wrong magnetic order, or give one to a crystal that really has none.", "The moment on Ce is the spin alone, without the orbital moment, which opposes the spin and is usually larger."], "caution": "Some of these results are doubtful; see the notes after them.", "structure": {"cell": {"a": 8.452, "c": 22.67}, "sites": [["K", "3a", 0, 0, 0], ["K", "9e", 0.5, 0, 0], ["Ce", "3b", 0, 0, 0.5], ["Y", "9d", 0.5, 0, 0.5], ["Se", "6c", 0, 0, 0.2357], ["Se", "18h", 0.1625, 0.8375, 0.0967]], "relaxed_in": "r²SCAN+rVV10", "before_relaxation": {"source": "a calculated one from the Alexandria database", "space_group": "R-3m", "cell": {"a": 8.523, "c": 23.039}, "sites": [["K", "3a", 0, 0, 0], ["K", "9e", 0.5, 0, 0], ["Ce", "3b", 0, 0, 0.5], ["Y", "9d", 0.5, 0, 0.5], ["Se", "6c", 0, 0, 0.2349], ["Se", "18h", 0.1631, 0.8369, 0.0976]]}}, "values": {"formation_energy_eV_per_atom": -2.047, "energy_above_hull_meV_per_atom": 4, "cohesive_energy_eV_per_atom": 4.71, "band_gap_eV": 0.85, "density_g_per_cm3": 4.24, "volume_Å3_per_atom": 29.22, "magnetic_order": "ferromagnetic", "kind_of_order_is_decided_in_this_method": false, "net_moment_μB_per_formula_unit": 1.0, "dimensions_of_bonding": 3, "is_polar": false, "nearest_neighbours_Å": {"Y–Se": 2.89, "Ce–Se": 2.96, "K–Se": 3.23}, "neighbours": {"K1": "6 Se at 3.23 Å [KSe₆ octahedron, angles 79 to 101°]", "K2": "6 Se (2 at 3.29 and 4 at 3.30 Å) [KSe₆ octahedron, angles 80 to 100°]", "Ce": "6 Se at 2.96 Å [CeSe₆ octahedron, angles 86 to 94°]", "Y": "6 Se (4 at 2.89 and 2 at 2.90 Å) [YSe₆ octahedron, angles 86 to 94°]", "Se1": "3 Y at 2.90 Å and 3 K at 3.29 Å", "Se2": "2 Y at 2.89 Å, 1 Ce at 2.96 Å and 3 K (1 at 3.23 and 2 at 3.30 Å)"}, "lowest_mixture_of_other_formulas": [{"formula": "KYSe2", "space_group": "R-3m", "share_of_atoms": 0.75, "formation_energy_eV_per_atom": -2.06, "structure_is_by_analogy": true}, {"formula": "KCeSe2", "space_group": "R-3m", "share_of_atoms": 0.25, "formation_energy_eV_per_atom": -2.028, "structure_is_by_analogy": true}], "energy_above_that_mixture_meV_per_atom": 4}, "notes_on_the_results": {"notes": ["Another state ties with parallel spins, which are shown by convention.", "Through its 6 Se, Ce shares edges with 6 Y. Through its 6 Se, Y shares edges with 2 Ce and 4 Y. That count leaves out K.", "The magnetic order is undecided, since the lowest states are too close to rank with confidence. The spins lie 8.5 Å or more apart and hardly couple, so they would be paramagnetic at all but the lowest temperatures.", "Whether the band gap is direct is left open, since the calculated cell is nearly 4 copies of a smaller one, whose bands it folds together.", "Beside the open 4f shell of trivalent Ce, the gap in r²SCAN+rVV10 usually opens at the 4f levels, and one of this size was typically a third of HSE06's in our tests."], "on_the_method": {"known_error": "On compounds with a large volume per atom in our tests, it missed measured formation enthalpies by 0.06 eV per atom and volumes by 1.7% on average. Its competing phases and elements may have used any of our builds. Put on one zero, their energies agreed within 0.13 meV per atom in nine of ten, but about one magnetic run in fifty ended in another state."}}, "run_times": {"relaxation_and_ground_state": ["The learned potential PET-MAD, first guess at the structure, which DFT may not use (16 atoms): 10 s on 4 vCPUs (AMD EPYC).", "r²SCAN+rVV10 single point, 3 runs (16 atoms, spin-polarised): from 65 s (3×3×3 k-mesh, light settings) to 1.7 min (25 k-points) on 4 vCPUs (Intel Xeon), summing to 4.1 min.", "r²SCAN+rVV10 single point, 6 runs (spin-polarised): from 39 s (32 atoms, 16 k-points, light settings) to 6.3 min (32 atoms, 54 k-points) on 16 vCPUs (Intel Xeon), summing to 12 min.", "r²SCAN+rVV10 relaxation (16 atoms, 50 k-points, spin-polarised, 5 steps): 3.2 min on 16 vCPUs (Intel Xeon).", "r²SCAN+rVV10 single point (16 atoms, 3×3×3 k-mesh, light settings): 20 s on 4 vCPUs (Intel Xeon).", "r²SCAN+rVV10 single point with band energies, 2 runs (16 atoms, 108 k-points, spin-polarised): 83 s (bands at 18 k-points) and 98 s (bands at 50 k-points) on 16 vCPUs (Intel Xeon).", "Together these used 5.1 vCPU-hours."]}}